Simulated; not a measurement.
{"formula": "LaIrZn2Al", "space_group": "Imm2", "property": "electric field gradients and quadrupole couplings", "method": {"name": "r²SCAN", "program": "dft", "known_error": "These runs use's own PAW data, which differ from the ground state's."}, "notes": ["The gradients are for atoms at rest. Vzz is the tensor's principal value of largest size. A coupling is the size of eQVzz/h, for the isotope's tabulated quadrupole moment Q (Stone, IAEA, INDC(NDS)-0833, 2021). A site's number counts its element's sites in the structure's order.", "Spin–orbit coupling is left out, which can move the gradients at and beside Ir. In our tests it moved some heavy elements' by next to nothing, and Bi's in Bi₂Se₃ by over half."], "caution": "Some of these results are doubtful; see the notes after them.", "values": {"sites": {"La": {"Vzz_1e21_V_per_m2": 10.8, "asymmetry": 0.28, "isotope": "139La", "quadrupole_coupling_size_MHz": 53.7, "highest_NQR_line_MHz": 11.4}, "Ir": {"Vzz_1e21_V_per_m2": -11.7, "asymmetry": 0.65, "Vzz_axis": "along c (towards a neighbouring Zn)", "isotope": "191Ir", "quadrupole_coupling_size_MHz": 232, "highest_NQR_line_MHz": 124}, "Zn1": {"Vzz_1e21_V_per_m2": -4.32, "asymmetry": 0.85, "isotope": "67Zn", "quadrupole_coupling_size_MHz": 12.8, "highest_NQR_line_MHz": 3.46}, "Zn2": {"Vzz_1e21_V_per_m2": 4.42, "asymmetry": 0.49, "isotope": "67Zn", "quadrupole_coupling_size_MHz": 13.0, "highest_NQR_line_MHz": 3.75}, "Al": {"Vzz_1e21_V_per_m2": 2.31, "asymmetry": 0.17, "isotope": "27Al", "quadrupole_coupling_size_MHz": 8.2, "highest_NQR_line_MHz": 2.45}}}, "structure": {"cell": {"a": 4.041, "b": 4.282, "c": 11.15}, "sites": [["La", "2a", 0, 0, 0], ["Ir", "2a", 0, 0, 0.3876], ["Zn", "2a", 0, 0, 0.6155], ["Zn", "2b", 0, 0.5, 0.2574], ["Al", "2b", 0, 0.5, 0.7577]], "relaxed_in": "r²SCAN", "starting_structure": "a calculated one from the Alexandria database"}, "ground_state": {"method": "r²SCAN", "program": "dft", "energy_above_hull_meV_per_atom": 106, "magnetic_order": "none"}, "notes_on_the_results": {"notes": ["By Löwdin's projections in the DFT code, Ir's d orbitals hold 8.34 electrons, and dxy + dx²−y² − (dxz + dyz)/2 − dz² is +0.01, with z along the axis of Vzz. These counts move charge from anions to cations, so they compare only between sites with like neighbours, and to about 0.03 electron. A positive imbalance makes Vzz more positive, but uneven p orbitals, which aren't counted, often outweigh it.", "The gradient at Ir is less sure than the known error says.", "At La, Zn1, Zn2 and Al, a coarser mesh of k-points may change the gradient by up to a quarter, or by 0.04 × 10²¹ V/m² where it is small.", "Where the asymmetry is near 1, Vzz's sign and axis say little."]}, "run_times": {"this_property": ["r²SCAN single point with electric field gradients (5 atoms, 4,000 k-points): 1.9 min on 4 vCPUs (Intel Xeon).", "r²SCAN single point with electric field gradients on a coarser k-mesh as a check (5 atoms, 1,944 k-points): 56 s on 4 vCPUs (Intel Xeon).", "r²SCAN single point (5 atoms, 864 k-points): 51 s on 4 vCPUs (Intel Xeon).", "Together these used 15 vCPU-minutes."]}}